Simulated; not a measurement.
{"fragment": "SiH2Cl2", "formula": "SiH2Cl2", "covered_by": "Cl*, 6 in the cell, or 5.7 a nm²", "face": "δ-Ni₂Si(100)", "about": "Part of a network of reactions for the thermal atomic layer deposition of Ni2Si on itself. The slab was cut from the crystal at rev-vdW-DF2's lattice (a = 5.016, b = 3.715, c = 7.040 Å), and is 6.9 Å thick, with its lowest 44% of atoms held and Ni outermost. In rev-vdW-DF2 it had the lowest surface energy, by only 1 to 3%, of 57 endings of 9 low-index faces that aren't polar, each in its smallest cell, at chemical potentials midway between those of the film's equilibria with its two neighbouring solids. In rev-vdW-DF2's tests of this slab with Cl, CO and an adatom, a finer k-mesh than the energies' moved an energy of adsorption by up to 0.007 eV (0.5%), a wider cell (where the site was the same) by 0.009 eV (0.7%), and more held layers by 0.07 eV (5.0%), where the percentages are of those energies' mean size. The film is taken to be this form of the crystal, though it may grow in another, or be amorphous.", "method": "Plane-wave PAW DFT in our DFT code. rev-vdW-DF2 made the structures and vibrations, from starts that learned potentials proposed, and r²SCAN+rVV10, optB88-vdW and RPBE are single points on those structures. optB88-vdW is close kin to rev-vdW-DF2, so their agreement shows little. RPBE has no dispersion, so it binds large fragments too weakly, to the slab and to each other. A star marks what is adsorbed. Energies are electronic, with no zero-point energy unless they say so. PET-MAD ran with D3 dispersion. The slab is Ni48Si24, with its lowest 32 atoms held, in a cell of 1.05 nm² by 25 Å, with a dipole correction. Its k-mesh is 2×2 shifted for structures and 3×3 for energies, which are extrapolated from a Gaussian smearing of 0.2 eV. Each energy had a search for lower electronic states. rev-vdW-DF2's also tested for a magnet, and the other methods have spin only where it found one. In a bond or a structure the slab's atoms are marked (s) and the layer's (l), and z is from the slab's highest atom under the layer alone. Atoms count as bonded within 1.22 times the sum of their covalent radii plus 0.1 Å, and hollows of different stacking aren't told apart. Wavenumbers are with the slab held still, so by the reduced mass the stretch of a bond to one of its atoms is too low, by up to about half where that atom is much the lighter. The layer is held still too, so the stretch of a heavy atom's bond to one of its light atoms can be several times too low. The layer's copies are spectators, and whatever the equation names is added to them. Every structure has that same count, which stay whole on the slab but are arranged anew, and its energy is taken against the layer alone, as its own search arranged it, which needn't be the lowest way. What is added can squeeze the spectators into the rest of a small cell, which can cost more than on a wide face at this coverage. Only a metal atom that is added, bare or in a complex, may bond to spectators, and not if one of its ligands is their like. Any other bond to one counts as another species, and so as another step. Whether such a layer would form, or last at a process's temperature, isn't tested here.", "the_layer_alone_in_rev-vdW-DF2": {"copies_by_their_bonds": {"Cl to 2 Ni": 4, "Cl to 1 Ni and 1 Si": 2}}, "known_errors": ["Against 9 binding energies of H, O and small molecules on Ru, Rh and Ir, derived from measurements, the mean absolute error was 0.33 eV (29% of the mean size) in rev-vdW-DF2, 0.49 (43%) in r²SCAN+rVV10, 0.33 (29%) in optB88-vdW and 0.29 (25%) in RPBE. In rev-vdW-DF2, all of them were too strong. RPBE's error is mostly that of NH₃ and two alkanes, which it binds too weakly or not at all. In rev-vdW-DF2, 7 differences between them of over 0.2 eV (0.61 on average) were 25% off, and 100% had the right sign. So rev-vdW-DF2 missed our pass mark (0.2 eV and 25%, with differences under 50% off and 85% right in sign). Trends between faces are barely tested. No measured case had a halogen, a precursor or a large ligand, or was on Mo or a compound.", "That check is of clean faces. Among spectators only two values were checked, water's binding among O on Ru and CO's barrier to burning among O on Rh (with 0.44 of a layer, against the measured 0.5), and the mean absolute error was 0.18 eV (20% of the mean size) in rev-vdW-DF2, 0.33 (37%) in r²SCAN+rVV10, 0.18 (21%) in optB88-vdW and 0.27 (30%) in RPBE. These are too few for a pass.", "A lower arrangement may exist. A fragment that is no step's reactant has seldom had such a start.", "Of 161 random states and tops on covered faces, a search twice as long from another seed found one lower by over 0.1 eV for 29 (18%), by 1.12 eV at most, and only a higher one for 25. It found one for 1 of the 2 that had none.", "In 14 random cases with no spin in the narrower cells, VASP's r²SCAN+rVV10 gave the saddles' heights over their two ends within 0.008 eV of this program's on average (1.0% of their mean size), and 0.04 eV at worst."], "search": "The learned potential PET-MAD relaxed 56 starts, and then 32 changes to the lowest. The starts brought the free molecule down onto the layer or into a hole in it, or took its poses from the clean face, so a lower form may lie behind a barrier. Some were set aside, as it broke up (3 starts). Another learned potential relaxed the lowest again. DFT relaxed 5 of the proposed structures.", "reaction": "SiH2Cl2(g) → SiH2Cl2*", "its_energy_eV": {"covered": {"rev-vdW-DF2": -1.28, "r²SCAN+rVV10": -1.61, "optB88-vdW": -1.21, "RPBE": -0.08, "range": "1.53 eV, 146% of their mean size (0.40 eV without RPBE)", "signs": "agree"}, "clean": {"rev-vdW-DF2": -1.85, "r²SCAN+rVV10": -2.15, "optB88-vdW": -1.72, "RPBE": -1.02}}, "rise_from_the_clean_face_eV": {"rev-vdW-DF2": 0.56, "r²SCAN+rVV10": 0.55, "optB88-vdW": 0.52, "RPBE": 0.94, "range": "0.42 eV, 65% of their mean size (0.04 eV without RPBE)", "signs": "agree"}, "entrance": "PET-MAD pressed the molecule through the layer onto the slab and lifted it off in several ways, and DFT relaxed only the highest point of the lowest one or two, with the height of its centre held and springs that keep its bonds from stretching far, which can raise it. A point whose layer then moved by over 0.8 Å is passed over, so the easiest way in may be lower. It lay 3.5 Å from the slab, and at -0.33 eV against the free molecule in rev-vdW-DF2. So no clear barrier over the gas was seen, but the potential may hide one further in. The layer moved by up to 0.3 Å in that relaxation, so a point further in may lie higher.", "in_rev-vdW-DF2": {"bonded": "Si to 2 Ni; H to 1 Ni (×2)", "bonded_on_the_clean_face": "Si to 2 Ni; H to 1 Ni (×2)", "bonds_to_the_slab_Å": {"Si2–Ni(s)": [2.23, 2.34], "H3–Ni(s)": [1.56], "H4–Ni(s)": [1.55]}, "own_bonds_Å": {"Cl1–Si2": 2.06, "Si2–H3": 1.71, "Si2–H4": 1.74, "Si2–Cl5": 2.06}, "bader_charge_e": 0.02, "bader_charges_e": {"Cl1": -0.72, "Si2": 2.24, "H3": -0.41, "H4": -0.37, "Cl5": -0.72}, "work_function_eV": {"the_layer_alone": 5.86, "with_it": 5.7}, "wavenumbers_cm-1": "41 61 83 117 134 240 274 474 497 522 545 982 1060 1648 1709", "to_the_nearest_spectators_Å": ["H3–Cl(l) 2.68", "H4–Cl(l) 3.10", "Cl1–Cl(l) 3.27"], "structure_Å": "Cl1 0.00 0.00 2.89; Si2 1.07 -1.24 1.65; H3 2.18 -0.08 1.06; H4 -0.11 -2.48 1.42; Cl5 2.36 -2.25 2.90; Ni(s) 1.82 -0.44 -0.42; Ni(s) 0.12 -2.24 -0.10; Cl(l) 3.99 1.84 1.51; Cl(l) -2.24 -4.73 1.16; Cl(l) -1.98 2.07 1.32"}, "doubts": ["Some of these results are doubtful; see the notes after them."], "notes_on_the_results": {"doubts": ["On PET-MAD 42 of 112 starts of SiH2Cl2* on the clean face broke up, so it may split as it lands. Its state is only the lowest that stayed whole."]}, "run_times": ["a search for a fragment's layers with the learned potential PET-MAD (86 atoms): 2,637 s on 16 vCPUs (AMD EPYC).", "anneals by molecular dynamics, and relaxations with a learned potential, and not DFT (78 atoms): 63 s on one shared H100.", "relaxations with a learned potential, and not DFT, 2 runs (78 to 83 atoms): 1 to 2 s each on one shared H100.", "rev-vdW-DF2 relaxation of a slab in our DFT code, 10 runs (78 to 83 atoms): 54 to 368 s each on 16 vCPUs (AMD EPYC, Intel Xeon).", "rev-vdW-DF2 single point on a slab in our DFT code, with a search for lower electronic states, 5 runs (78 to 83 atoms): 24 to 622 s each on 16 vCPUs (AMD EPYC, Intel Xeon).", "a search for a fragment's poses with the learned potential PET-MAD (77 atoms): 898 s on 16 vCPUs (AMD EPYC).", "a search for a fragment's poses among spectators with the learned potential PET-MAD (83 atoms): 749 s on 16 vCPUs (Intel Xeon).", "r²SCAN+rVV10 single point on a slab in our DFT code, with a search for lower electronic states, 3 runs (78 to 83 atoms): 133 to 159 s each on 16 vCPUs (AMD EPYC).", "optB88-vdW single point on a slab in our DFT code, with a search for lower electronic states, 3 runs (78 to 83 atoms): 48 to 103 s each on 16 vCPUs (AMD EPYC, Intel Xeon).", "RPBE single point on a slab in our DFT code, with a search for lower electronic states, 3 runs (78 to 83 atoms): 35 to 59 s each on 16 vCPUs (AMD EPYC).", "rev-vdW-DF2 force constants of an adsorbate by finite differences in our DFT code (83 atoms): 851 s on 16 vCPUs (Intel Xeon).", "rev-vdW-DF2 relaxation with a molecule's height held in our DFT code, with the learned potential PET-MAD choosing the steps, 2 runs (83 atoms): 146 to 276 s each on 16 vCPUs (Intel Xeon)."]}